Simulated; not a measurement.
{"formula": "K4CrNp3S8", "space_group": "R-3m", "property": "effective masses", "method": {"name": "r²SCAN+rVV10 without spin–orbit coupling or phonons, as the bare bands' conductivity masses, averaged over each edge's carriers at 300 K", "program": "The DFT code and BoltzTraP2 26.3.1", "known_error": "Our tests don't cover masses that fail their checks, or that are from a gap under 0.1 eV."}, "notes": ["Carrier masses, by BoltzTraP2 on the DFT code's bands in r²SCAN+rVV10 without spin–orbit coupling, whose gap is 0.06 eV. They are averaged over the carriers in all of a band edge's valleys at 300 K, with one relaxation time. The figures in these notes are only a guide, and aren't given as values.", "The calculated cell is nearly 4 copies of a smaller one. That folds the bands, so the next band can be the same one, brought from another wavevector.", "In reality an actinide's 5f bands are much changed by spin–orbit coupling and by correlation, which are left out, so the figures for any edge that is made of them are only a rough guide.", "The remaining notes are on the crystal's structure and ground state.", "A partly filled 5f shell has several states in r²SCAN, and a calculation can end in one that is up to 0.1 eV per atom above the lowest, with another gap and another ranking of the magnetic orders.", "The ground state's moments on neptunium are the spins alone, without the orbital moments that spin–orbit coupling brings. The real moments on neptunium, and their order, may be quite different, or they may vanish.", "r²SCAN puts the filled 5f levels of neptunium too high and the empty ones too low, so the real gap may be much wider than r²SCAN's.", "r²SCAN+rVV10 can choose the wrong magnetic order, or give one to a crystal that really has none."], "caution": "Some of these results are doubtful; see the notes after them.", "values": {"electron_mass_mₑ": null, "hole_mass_mₑ": null}, "structure": {"cell": {"a": 8.014, "c": 21.855}, "sites": [["K", "3a", 0, 0, 0], ["K", "9e", 0.5, 0, 0], ["Cr", "3b", 0, 0, 0.5], ["Np", "9d", 0.5, 0, 0.5], ["S", "6c", 0, 0, 0.2376], ["S", "18h", 0.1567, 0.8433, 0.5665]], "relaxed_in": "r²SCAN+rVV10", "starting_structure": "a calculated one from the Alexandria database"}, "ground_state": {"method": "r²SCAN+rVV10", "program": "dft", "energy_above_hull_meV_per_atom": 50, "magnetic_order": "ferromagnetic", "kind_of_order_is_decided_in_this_method": false}, "notes_on_the_results": {"notes": ["Electrons: 2.52 mₑ in the ab plane and 3.99 along c, with a harmonic mean of 2.87. Their density-of-states mass, that of one band with both spins which would hold as many carriers as all their valleys do, is 5.06 mₑ. Two bands of one spin meet at the edge, to within 5 meV. The other spin's edge lies about 0.87 eV higher.", "Holes: 1.01 mₑ in the ab plane and 22.1 along c, with a harmonic mean of 1.48. Their density-of-states mass, that of one band with both spins which would hold as many carriers as all their valleys do, is 2.60 mₑ. Two bands of one spin meet at the edge, to within 5 meV. The other spin's edge lies about 2.12 eV lower.", "With a gap under 0.1 eV the masses are unsure, since a slight error in the levels could close it, or change a light mass greatly.", "The remaining notes are on the crystal's structure and ground state.", "The magnetic order is undecided, since the lowest states are too close to rank with confidence.", "The Cr ions lie on a symmetry axis and, by a rough count from the net moment, may have their d level partly filled, and no run started from a Jahn–Teller distortion that alternates from ion to ion. So r²SCAN+rVV10 could have missed a gap that needs such a distortion, or an order of the orbitals or charges."]}, "run_times": {"this_property": ["r²SCAN+rVV10 single point with band energies, 6 runs (16 atoms, 784 k-points, spin-polarised): from 2.0 min (bands at 19 k-points) to 5.9 min (bands at 320 k-points) on 16 vCPUs, summing to 23 min.", "BoltzTraP2, band interpolation and Boltzmann transport (16 atoms, 8 bands, 419 irreducible k-points): 9 s on 4 vCPUs (Intel Xeon).", "Together these used 6.2 vCPU-hours."]}}